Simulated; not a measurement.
{"title": "On β-Si₃N₄(0001) with 6.0 F and 6.0 NH per nm², AlCl(CH₃)₂ hands one CH₃ to one Si atom, and leaves with one of the surface's halogen atoms", "sort": "barrier of a ligand exchange", "process": "A model of a step in thermal atomic layer etching. Materials and reagents are varied systematically, so this pair needn't be a known or workable etch.", "equation": "F* + AlCl(CH₃)₂ → CH₃* + AlFCl(CH₃)", "notation": "A star marks what is bound to the surface. Each gas is the one written molecule, though some would condense or form dimers, as those of Al and Ga do strongly.", "surface": "β-Si₃N₄(0001) with 6.0 F and 6.0 NH per nm². The reacting atom is one of the top Si atoms, chosen for its bonds to F. It starts with 3 N and 1 F as neighbours, of which 1 F is terminal. Only paths that hand the ligand to that atom were searched.", "series": [{"series": "On fluorides and fluorinated surfaces, AlCl(CH₃)₂ hands one CH₃ to a metal atom, and leaves with one of the surface's halogen atoms", "what_changes": "the surface", "here": "β-Si₃N₄(0001) with 6.0 F and 6.0 NH per nm²"}, {"series": "On β-Si₃N₄(0001) with 6.0 F and 6.0 NH per nm², a reagent hands one CH₃ to one Si atom, and leaves with one of the surface's halogen atoms", "what_changes": "the reagent", "here": "AlCl(CH₃)₂"}, {"series": "On β-Si₃N₄(0001) with 6.0 F and 6.0 NH per nm², a compound of Al hands one CH₃ to one Si atom, and leaves with one of the surface's halogen atoms", "what_changes": "the ligands that stay", "here": "AlCl(CH₃)₂"}], "method": {"slab": "The slab was cut from the bulk crystal, with five atomic planes. Its lowest layers are held at the bulk's places, and their cut bonds are capped with H. Its top was annealed with the learned potential PET-MAD-S 1.6, and r²SCAN+rVV10 then chose among several forms. For this record DFT relaxed all but the 60 held atoms of the slab's 141 (Si₄₅N₆₀H₂₇F₉), in a periodic cell of 13.16 by 13.16 Å at 120° (1.50 nm²) that is 25 Å high.", "dft": "Plane-wave PAW DFT, with a cutoff of 570 eV (around which the plane waves fade out), the Γ point alone, Gaussian smearing of 0.02 eV and a dipole correction. Each gas is one molecule in a box, at the same cutoff. Structures were converged on r²SCAN+rVV10's own forces, to 0.03 eV/Å unless a doubt says otherwise, by our optimiser, in which a learned potential only chooses the next point. Each energy is then a single point with a search for lower electronic states, magnetic ones included. The values in HSE06-D3(BJ), rev-vdW-DF2, RPBE and ωB97M-V are such single points on r²SCAN+rVV10's structures, and not those methods' own minima or saddles. RPBE has no dispersion term, so can put a state that dispersion binds, as it does a large adsorbed molecule, far too high.", "search": "Paths were searched with the potential PET-MAD (PET-MAD-S 1.6, learned from r²SCAN without spin), with D3(BJ) added. From 2 choices of reacting atoms it relaxed 224 poses with the bonds half made, tried to climb from 32 of them to saddles, and drove the bonds from 20 other starts, and found 38 paths, repeats included. 3 of the lowest paths were then tried in DFT. The record gives one that runs downhill from the gas if there is one, and otherwise the lowest, preferring those without side reactions. Each saddle has a negative curvature in DFT, and was followed down on both sides. A lower path, or another reaction altogether, may exist. Any barrier between the gas and the path's start wasn't searched for in DFT. Where a path's products lie above its saddle, it was ranked mostly by their energy in the potential. The potential also searched for deeper bound states, from about 30 starts in which the ligand had already passed. By the potential, none was deep enough for its rise to the products to exceed the path's largest.", "clusters": "A value “on a cluster” is the slab's in ωB97M-V, plus the named method's less ωB97M-V's on C2H12AlClFN3Si, which is cut from each structure around the reacting atoms, with H on its 5 cut bonds. A gas is its own cluster. Those runs are the DFT code's, all-electron and scalar-relativistic, with the functionals in x2c-TZVPPall with added diffuse functions, and with no counterpoise correction. CCSD(T) is on restricted Hartree–Fock orbitals, with a frozen core and frozen natural orbitals, in x2c-TZVPPall, and MP2 adds the step to x2c-QZVPPall with diffuse functions, without extrapolating. Whatever the cluster leaves out, such as most of a molecule's binding by dispersion, stays the hybrid's. As a test of the cut, the change from r²SCAN+rVV10 to ωB97M-V in the barrier differs by 0.03 eV between cluster and slab, or 2% of that value.", "zero_point_terms": "They are harmonic, from the vibrations of 16 atoms at and around the reacting bonds, with all the others held.", "warnings": "The optimiser's points go through the program's interface for dynamics, which can warn of a trajectory's energy whenever the search jumps to an unrelated structure. A real change of electronic state at a given structure shows against its single point, and is then listed as a doubt."}, "known_errors": ["This sort missed our check against the temperatures at which chlorosilanes begin to exchange Cl for F on fluoride powders, which tests only an order. Over 14 cases, the path's highest point over the free reagent in r²SCAN+rVV10 put 16 of 22 like pairs (73%) in the measured order, where the mark was 75% and chance gives 50%. No other reagent or sort of surface was tested. Si(CH₃)₄, which doesn't react, lay above SiCl₄ on 5 of the 5 fluorides that have both values, where the mark was 5 of 6. No single step's measured barrier was found.", "A search with twice the effort and another seed led DFT to a highest saddle or a product over 0.1 eV lower in 8 of 28 repeated cases (by up to 1.19 eV), and to another sort of outcome in 3. On bare oxides alone, it found a lower one in 4 of 7. A finer k-mesh changed 14 cases' energies by 0.003 eV on average (0.4% of their mean size), and by at most 0.01.", "Molecules and crystals passed our check of the changes between like cases, against measured or tabulated enthalpies, which include the vibrations that these energies lack. r²SCAN+rVV10's mean errors, with their shares of the enthalpies' mean size, were 0.17 eV (5%) for 19 sublimations of halides, 0.10 eV (9%) for 13 gaseous dimers and adducts, 0.31 eV (33%) for 9 gas reactions that each exchange two to four F for Cl (half of it from InF₃ alone) and 0.33 eV (35%) for 4 reactions that form gaseous acetylacetonates. In the first two groups its values mostly lie above the enthalpies. On r²SCAN+rVV10's structures the four shares were 4, 8, 50 and 52% in HSE06-D3(BJ); 11, 10, 39 and 46% in rev-vdW-DF2; 43, 42, 41 and 53% in RPBE; 4, 5, 35 and 24% in ωB97M-V.", "Energies are electronic ones, extrapolated to no smearing, with no zero-point, thermal or entropy terms and no spin–orbit coupling. They hold for this slab and coverage, and the slab's size wasn't varied for this case."], "reacting_bonds": {"site_and_mechanism": "Al goes to a terminal F of the same Si atom", "bonds_to_form": ["C144–Si85", "Al142–F133"], "bonds_to_break": ["Al142–C144"], "bonds_free_to_break_or_stay": ["F133–Si85"]}, "outcome": "One saddle was found on the path.", "values": [{"quantity": "barrier", "definition": "The energy of the saddle less that of the adsorbed complex. The path itself starts 0.07 eV above the latter, and no barrier between those two was calculated.", "eV": {"r²SCAN+rVV10": 1.76, "CCSD(T) on a cluster": 1.86, "HSE06-D3(BJ)": 1.83, "rev-vdW-DF2": 1.73, "RPBE": 2.06, "ωB97M-V": 1.8}, "agreement": "The slab's 4 methods with dispersion span 0.10 eV, or 6% of r²SCAN+rVV10's value.", "zero_point_term_to_add_eV": {"r²SCAN+rVV10": 0.03}}, {"quantity": "saddle's energy from the gas", "definition": "The energy of the saddle less that of the reactants apart. It's negative where the saddle lies below the gas's level.", "eV": {"r²SCAN+rVV10": 0.86, "CCSD(T) on a cluster": 0.95, "HSE06-D3(BJ)": 0.86, "rev-vdW-DF2": 0.98, "RPBE": 2.12, "ωB97M-V": 0.89}, "agreement": "The slab's 4 methods with dispersion agree on the sign, and span 0.12 eV, or 14% of r²SCAN+rVV10's value. RPBE, without dispersion, has the same sign as r²SCAN+rVV10.", "zero_point_term_to_add_eV": {"r²SCAN+rVV10": 0.07}}, {"quantity": "reverse barrier", "definition": "The energy of the saddle less that of the path's end.", "eV": {"r²SCAN+rVV10": 1.64, "CCSD(T) on a cluster": 1.73, "HSE06-D3(BJ)": 1.72, "rev-vdW-DF2": 1.65, "RPBE": 1.97, "ωB97M-V": 1.67}, "agreement": "The slab's 4 methods with dispersion span 0.08 eV, or 5% of r²SCAN+rVV10's value.", "zero_point_term_to_add_eV": {"r²SCAN+rVV10": -0.01}}, {"quantity": "largest rise", "definition": "Each method's own largest rise from one state to a later one, between the reactants and the products, among the states that it calculated. In r²SCAN+rVV10 it's from the adsorbed complex to the saddle.", "eV": {"r²SCAN+rVV10": 1.76, "CCSD(T) on a cluster": 1.86, "HSE06-D3(BJ)": 1.83, "rev-vdW-DF2": 1.73, "RPBE": 2.12, "ωB97M-V": 1.8}, "agreement": "The slab's 4 methods with dispersion span 0.10 eV, or 6% of r²SCAN+rVV10's value.", "zero_point_term_to_add_eV": {"r²SCAN+rVV10": 0.03}}, {"quantity": "adsorption energy", "definition": "The energy of the adsorbed complex less that of the reactants apart. It's negative where the gas binds. That state is a chemically bound adduct, with Al142–F133 formed. Only places near the reacting sites were searched.", "eV": {"r²SCAN+rVV10": -0.9, "CCSD(T) on a cluster": -0.91, "HSE06-D3(BJ)": -0.97, "rev-vdW-DF2": -0.75, "RPBE": 0.07, "ωB97M-V": -0.92}, "agreement": "The slab's 4 methods with dispersion agree on the sign, and span 0.22 eV, or 24% of r²SCAN+rVV10's value. RPBE, without dispersion, has the opposite sign to r²SCAN+rVV10.", "zero_point_term_to_add_eV": {"r²SCAN+rVV10": 0.04}}, {"quantity": "reaction energy", "definition": "The energy of the products apart less that of the reactants apart. It's negative where the step releases energy. The surface after was relaxed from this path's end, and may not be in its lowest form.", "eV": {"r²SCAN+rVV10": -0.22, "CCSD(T) on a cluster": -0.29, "HSE06-D3(BJ)": -0.29, "rev-vdW-DF2": -0.29, "RPBE": -0.12, "ωB97M-V": -0.27}, "agreement": "The slab's 4 methods with dispersion agree on the sign, and span 0.07 eV, or 32% of r²SCAN+rVV10's value. RPBE, without dispersion, has the same sign as r²SCAN+rVV10.", "zero_point_term_to_add_eV": {"r²SCAN+rVV10": 0.04}}, {"quantity": "reaction energy before anything leaves", "definition": "The energy of the path's end less that of the reactants apart.", "eV": {"r²SCAN+rVV10": -0.78, "CCSD(T) on a cluster": -0.78, "HSE06-D3(BJ)": -0.86, "rev-vdW-DF2": -0.67, "RPBE": 0.15, "ωB97M-V": -0.79}, "agreement": "The slab's 4 methods with dispersion agree on the sign, and span 0.19 eV, or 24% of r²SCAN+rVV10's value. RPBE, without dispersion, has the opposite sign to r²SCAN+rVV10.", "zero_point_term_to_add_eV": {"r²SCAN+rVV10": 0.08}}, {"quantity": "desorption energy of what leaves", "definition": "The energy of the products apart less that of the path's end. It includes the surface's relaxation afterwards, and no barrier to it was searched for.", "eV": {"r²SCAN+rVV10": 0.56, "CCSD(T) on a cluster": 0.49, "HSE06-D3(BJ)": 0.57, "rev-vdW-DF2": 0.38, "RPBE": -0.28, "ωB97M-V": 0.52}, "agreement": "The slab's 4 methods with dispersion agree on the sign, and span 0.19 eV, or 34% of r²SCAN+rVV10's value. RPBE, without dispersion, has the opposite sign to r²SCAN+rVV10.", "zero_point_term_to_add_eV": {"r²SCAN+rVV10": -0.04}}], "rate_constants": {"about": "log₁₀ of rates in s⁻¹ over one saddle at one site, by harmonic transition-state theory. Each takes its method's energies, and r²SCAN+rVV10's quantum vibrations of the atoms that the zero-point terms cover, with those under 50 cm⁻¹ raised to that. The spread is that of the methods with dispersion. It isn't the whole error, since tunnelling, other paths, anharmonic motion and the other atoms' entropy are left out. None is given where a barrier is too low for the theory, or from a molecule that the method binds by under 3kT. They haven't been checked against measurements, and aren't rates of growth or etching.", "tables": [{"of": "From the gas over the saddle. It's for a free site and an ideal gas at 1 Torr, and holds while adsorbed molecules mostly desorb again. None is given where they would mostly fill the site.", "rates": [{"celsius": 150, "log10_per_second": {"r²SCAN+rVV10": -12.5, "CCSD(T) on a cluster": -13.5, "HSE06-D3(BJ)": -12.5, "rev-vdW-DF2": -13.9, "RPBE": -27.5, "ωB97M-V": -12.8}, "spread_in_decades": 1.4}, {"celsius": 250, "log10_per_second": {"r²SCAN+rVV10": -10.3, "CCSD(T) on a cluster": -11.2, "HSE06-D3(BJ)": -10.3, "rev-vdW-DF2": -11.5, "RPBE": -22.5, "ωB97M-V": -10.6}, "spread_in_decades": 1.2}, {"celsius": 350, "log10_per_second": {"r²SCAN+rVV10": -8.9, "CCSD(T) on a cluster": -9.6, "HSE06-D3(BJ)": -8.9, "rev-vdW-DF2": -9.8, "RPBE": -19.0, "ωB97M-V": -9.1}, "spread_in_decades": 0.9}]}, {"of": "From the adsorbed complex over the saddle. The molecule can desorb instead, so this doesn't rank gases by how readily they react.", "rates": [{"celsius": 150, "log10_per_second": {"r²SCAN+rVV10": -10.0, "CCSD(T) on a cluster": -11.1, "HSE06-D3(BJ)": -10.8, "rev-vdW-DF2": -9.5, "RPBE": null, "ωB97M-V": -10.4}, "spread_in_decades": 1.6}, {"celsius": 250, "log10_per_second": {"r²SCAN+rVV10": -5.9, "CCSD(T) on a cluster": -6.8, "HSE06-D3(BJ)": -6.6, "rev-vdW-DF2": -5.6, "RPBE": null, "ωB97M-V": -6.3}, "spread_in_decades": 1.2}, {"celsius": 350, "log10_per_second": {"r²SCAN+rVV10": -3.2, "CCSD(T) on a cluster": -3.9, "HSE06-D3(BJ)": -3.7, "rev-vdW-DF2": -2.9, "RPBE": null, "ωB97M-V": -3.5}, "spread_in_decades": 1.0}]}, {"of": "Backwards from the path's end over the saddle. The molecule can desorb instead, so this doesn't rank gases by how readily they react.", "rates": [{"celsius": 150, "log10_per_second": {"r²SCAN+rVV10": -7.9, "CCSD(T) on a cluster": -9.0, "HSE06-D3(BJ)": -8.9, "rev-vdW-DF2": -8.0, "RPBE": null, "ωB97M-V": -8.3}, "spread_in_decades": 1.1}, {"celsius": 250, "log10_per_second": {"r²SCAN+rVV10": -4.2, "CCSD(T) on a cluster": -5.1, "HSE06-D3(BJ)": -5.0, "rev-vdW-DF2": -4.3, "RPBE": null, "ωB97M-V": -4.5}, "spread_in_decades": 0.9}, {"celsius": 350, "log10_per_second": {"r²SCAN+rVV10": -1.7, "CCSD(T) on a cluster": -2.4, "HSE06-D3(BJ)": -2.4, "rev-vdW-DF2": -1.8, "RPBE": null, "ωB97M-V": -2.0}, "spread_in_decades": 0.7}]}]}, "notes": ["The bond Al142–F133 is already made at the path's start, so the reagent is chemically bound there, and any barrier to that bond's forming is unknown."], "states": {"about": "All of these are r²SCAN+rVV10's, unless a key names another method. An atom's number is its place in the cell, and a bonded neighbour is any atom within about 1.3 times the sum of the covalent radii, which at a saddle can be a mere contact. Energies count from the surface before the step, with any arriving gas far away. An imaginary wavenumber is from DFT's curvature along a direction that the optimiser's model gave, so its size is a lower limit. Stiff vibrations are the harmonic ones above 1300 cm⁻¹, of the atoms around the reacting bonds alone. A slab's gap and edges are those of the whole thin slab at its k-points, surface states and underside included, so they aren't the material's own. Where a molecule has no bound empty level, its LUMO is a state of its box. The dipole is the whole cell's, and is positive where its positive end is on top.", "in_order": [{"state": "the surface before the step", "is": "a minimum", "lengths_Å": {"F133–Si85": 1.59}, "stiff_vibrations_per_cm": [3558], "bonded_neighbours_Å": {"Si85": "F133 1.59, N99 1.69, N94 1.71, N79 1.72", "F133": "Si85 1.59"}, "bader_charges_e": {"Si85": 3.27, "F133": -0.88}, "gap_eV": {"r²SCAN+rVV10": 4.66, "HSE06-D3(BJ)": 5.05}, "band_edges_from_the_vacuum_eV": {"r²SCAN+rVV10": {"highest_filled": -6.26, "lowest_empty": -1.6}, "HSE06-D3(BJ)": {"highest_filled": -6.92, "lowest_empty": -1.87}}, "dipole_e_Å": -0.94}, {"state": "the arriving gas", "is": "a molecule of AlC₂H₆Cl", "lengths_Å": {"Al142–C144": 1.94}, "bonded_neighbours_Å": {"Al142": "C148 1.94, C144 1.94, Cl143 2.11", "C144": "H145 1.09, H147 1.09, H146 1.09, Al142 1.94"}, "bader_charges_e": {"Al142": 2.36, "C144": -0.77}, "homo_lumo_gap_eV": {"r²SCAN+rVV10": 5.82, "HSE06-D3(BJ)": 6.49}}, {"state": "the adsorbed complex", "is": "a minimum off the path, the lowest that was found with the gas whole, which may lie at another site", "energy_eV": -0.9, "lengths_Å": {"Al142–C144": 1.94, "Al142–F133": 1.97, "Al142–Si85": 3.54}, "bonded_neighbours_Å": {"Si85": "F133 1.64, N99 1.68, N94 1.70, N79 1.71", "F133": "Si85 1.64, Al142 1.97", "Al142": "C144 1.94, C148 1.94, F133 1.97, Cl143 2.17", "C144": "H146 1.09, H147 1.09, H145 1.10, Al142 1.94"}, "bader_charges_e": {"Si85": 3.26, "F133": -0.93, "Al142": 2.42, "C144": -0.75, "sum over the atoms from the gas": 0.06}, "gap_eV": {"r²SCAN+rVV10": 4.66, "HSE06-D3(BJ)": 5.05}, "dipole_e_Å": -1.18}, {"state": "the path's start", "is": "a minimum", "energy_eV": -0.83, "lengths_Å": {"C144–Si85": 3.92, "Al142–F133": 2.0, "Al142–C144": 1.94, "F133–Si85": 1.64}}, {"state": "the saddle", "is": "a saddle", "energy_eV": 0.86, "lengths_Å": {"C144–Si85": 2.15, "Al142–F133": 1.74, "Al142–C144": 2.11, "F133–Si85": 1.98}, "angles_deg": {"Al142–C144–Si85": 86, "F133–Si85–C144": 78, "C144–Al142–F133": 84, "Si85–F133–Al142": 102}, "imaginary_wavenumber_per_cm": 124, "bonded_neighbours_Å": {"Si85": "N99 1.72, N94 1.74, N79 1.77, F133 1.98, C144 2.15", "F133": "Al142 1.74, Si85 1.98", "Al142": "F133 1.74, H145 1.89, C148 1.92, C144 2.11, Cl143 2.12", "C144": "H146 1.09, H147 1.09, H145 1.12, Al142 2.11, Si85 2.15"}, "bader_charges_e": {"Si85": 3.15, "F133": -0.93, "Al142": 2.46, "C144": -0.81}, "gap_eV": {"r²SCAN+rVV10": 4.66, "HSE06-D3(BJ)": 5.05}, "dipole_e_Å": -0.76, "other_bonds_since_the_reactants": "Al142–H145 formed"}, {"state": "the path's end", "is": "a minimum", "energy_eV": -0.78, "lengths_Å": {"C144–Si85": 1.87, "Al142–F133": 1.67, "Al142–C144": 2.56, "F133–Si85": 4.41}, "bonded_neighbours_Å": {"Si85": "N99 1.70, N94 1.73, N79 1.74, C144 1.87", "F133": "Al142 1.67", "Al142": "F133 1.67, C148 1.92, Cl143 2.10", "C144": "H147 1.09, H146 1.09, H145 1.10, Si85 1.87"}, "bader_charges_e": {"Si85": 3.16, "F133": -0.89, "Al142": 2.45, "C144": -0.83}, "gap_eV": {"r²SCAN+rVV10": 4.66, "HSE06-D3(BJ)": 5.05}, "dipole_e_Å": -0.83}, {"state": "the surface after the step", "is": "a minimum", "lengths_Å": {"C144–Si85": 1.86}, "stiff_vibrations_per_cm": [1454, 1466, 3024, 3097, 3132, 3562], "bonded_neighbours_Å": {"Si85": "N99 1.71, N94 1.74, N79 1.75, C144 1.86", "C144": "H147 1.09, H145 1.09, H146 1.09, Si85 1.86"}, "bader_charges_e": {"Si85": 3.15, "C144": -0.76}, "gap_eV": {"r²SCAN+rVV10": 4.66, "HSE06-D3(BJ)": 5.04}, "band_edges_from_the_vacuum_eV": {"r²SCAN+rVV10": {"highest_filled": -6.04, "lowest_empty": -1.39}, "HSE06-D3(BJ)": {"highest_filled": -6.69, "lowest_empty": -1.65}}, "dipole_e_Å": -0.76}, {"state": "the leaving gas", "is": "a molecule of AlCH₃ClF", "lengths_Å": {"Al142–F133": 1.64}, "stiff_vibrations_per_cm": [1442, 1445, 3032, 3100, 3123], "bonded_neighbours_Å": {"F133": "Al142 1.64", "Al142": "F133 1.64, C148 1.92, Cl143 2.09"}, "bader_charges_e": {"F133": -0.89, "Al142": 2.44}, "homo_lumo_gap_eV": {"r²SCAN+rVV10": 6.88, "HSE06-D3(BJ)": 7.41}}]}, "structures": {"about": "Positions in Å of the reacting groups and the atoms that hold them, with the vacuum along +z. The minima and saddles are r²SCAN+rVV10's. The slab is periodic in its plane, so two bonded atoms may be printed a cell apart.", "the path's start": "N79 2.00 1.40 11.53; Si85 1.54 2.25 12.93; N94 2.19 3.81 13.14; N99 -0.14 2.35 12.95; F133 2.06 1.41 14.24; Al142 2.18 1.34 16.23; Cl143 2.81 -0.72 16.26; C144 0.31 1.70 16.62; H145 0.09 1.62 17.68; H146 0.03 2.72 16.33; H147 -0.35 1.01 16.10; C148 3.63 2.60 16.58; H149 3.38 3.62 16.28; H150 3.82 2.63 17.66; H151 4.58 2.33 16.12", "the saddle": "N79 1.93 1.37 11.62; Si85 1.50 2.14 13.16; N94 2.23 3.72 13.22; N99 -0.16 2.49 12.87; F133 3.08 1.25 13.94; Al142 2.78 1.37 15.65; Cl143 3.24 -0.56 16.39; C144 0.75 1.48 15.06; H145 0.98 0.92 16.00; H146 0.16 2.32 15.41; H147 0.09 0.73 14.62; C148 3.39 2.93 16.58; H149 2.87 3.84 16.28; H150 3.26 2.81 17.66; H151 4.46 3.11 16.42", "the path's end": "N79 1.98 1.38 11.56; Si85 1.52 2.20 13.03; N94 2.20 3.79 13.11; N99 -0.17 2.39 12.94; F133 4.60 -0.17 15.10; Al142 3.54 0.24 16.33; Cl143 2.29 -1.34 16.89; C144 1.97 1.37 14.64; H145 3.03 1.15 14.49; H146 1.83 2.12 15.42; H147 1.38 0.48 14.82; C148 3.99 1.75 17.44; H149 4.37 2.58 16.84; H150 3.14 2.11 18.02; H151 4.78 1.48 18.15"}, "notes_on_the_results": {"doubts": ["The crystal's own narrow channels run straight through the slab, to its held back. Its lowest empty level lies at its back."]}, "run_times": ["search for a molecule's low forms with the learned potential OrbMol-v2, 2 runs (7 to 10 atoms): 16 to 21 s each on 8 vCPUs (AMD EPYC).", "search for the step's paths with the learned potential PET-MAD and D3(BJ) (151 atoms): 5,740 s on 16 vCPUs (AMD EPYC).", "r²SCAN+rVV10 relaxation, with the learned potential PET-MAD choosing the steps, 8 runs (141 to 151 atoms): 62 to 97 s each on 16 vCPUs (AMD EPYC, Intel Xeon).", "r²SCAN+rVV10 single point, with a search for lower electronic states, 11 runs (141 to 151 atoms): 61 to 220 s each on 16 vCPUs (AMD EPYC, AMD EPYC 9755, Intel Xeon, Intel Xeon 6975P-C).", "r²SCAN+rVV10 relaxation of a molecule in the DFT code, with the learned potential PET-MAD choosing the steps, 3 runs (7 to 10 atoms): 19 to 47 s each on 8 vCPUs (AMD EPYC).", "r²SCAN+rVV10 single point of a molecule in the DFT code, with a search for lower electronic states, 5 runs (7 to 10 atoms): 25 to 54 s each on 8 vCPUs (AMD EPYC, AMD EPYC 9755).", "r²SCAN+rVV10 search for saddles and their ends in the DFT code, with the learned potential PET-MAD choosing the steps (151 atoms): 950 s on 16 vCPUs (Intel Xeon).", "rev-vdW-DF2 single point of a molecule in the DFT code, with a search for lower electronic states, 4 runs (7 to 10 atoms): 18 to 42 s each on 8 vCPUs (AMD EPYC).", "RPBE single point of a molecule in the DFT code, with a search for lower electronic states, 4 runs (7 to 10 atoms): 11 to 24 s each on 8 vCPUs (AMD EPYC).", "HSE06-D3(BJ) single point of a molecule in the DFT code, with a search for lower electronic states, 4 runs (7 to 10 atoms): 32 to 42 s each on 8 vCPUs (AMD EPYC).", "ωB97M-V single point of a molecule in the DFT code, with a search for lower electronic states, 2 runs (7 to 10 atoms): 50 to 84 s each on 8 vCPUs (AMD EPYC, AMD EPYC 9755).", "rev-vdW-DF2 single point, with a search for lower electronic states, 3 runs (141 to 144 atoms): 35 to 67 s each on 16 vCPUs (AMD EPYC).", "RPBE single point, with a search for lower electronic states, 3 runs (141 to 144 atoms): 34 to 44 s each on 16 vCPUs (AMD EPYC).", "HSE06-D3(BJ) single point, with a search for lower electronic states, 3 runs (141 to 144 atoms): 12 to 18 s each on one H200.", "ωB97M-V single point, with a search for lower electronic states, 3 runs (141 to 144 atoms): 25 to 32 s each on one H200.", "rev-vdW-DF2 single points on 4 structures in the DFT code, with a search for lower electronic states (151 atoms): 311 s on 16 vCPUs (AMD EPYC).", "RPBE single points on 4 structures in the DFT code, with a search for lower electronic states (151 atoms): 218 s on 16 vCPUs (AMD EPYC).", "HSE06-D3(BJ) single points on 4 structures in the DFT code, with a search for lower electronic states (151 atoms): 1,277 s on 16 vCPUs (AMD EPYC).", "ωB97M-V single points on 4 structures in the DFT code, with a search for lower electronic states (151 atoms): 2,632 s on 16 vCPUs (AMD EPYC).", "r²SCAN+rVV10 force constants by finite differences in the DFT code, 5 runs (141 to 151 atoms): 464 to 1,649 s each on 16 vCPUs (AMD EPYC, Intel Xeon).", "r²SCAN+rVV10 force constants by finite differences in the DFT code, 2 runs (7 to 10 atoms): 201 to 241 s each on 8 vCPUs (AMD EPYC).", "search for bound states with the learned potential PET-MAD and D3(BJ) (151 atoms): 456 s on 16 vCPUs (AMD EPYC).", "search for low forms with the learned potential PET-MAD and D3(BJ) (144 atoms): 2,230 s on 16 vCPUs (AMD EPYC).", "r²SCAN+rVV10 relaxation of a molecule in the DFT code, with the learned potential OrbMol-v2 choosing the steps, 2 runs (7 to 10 atoms): 19 to 20 s each on 16 vCPUs (AMD EPYC).", "a run of the DFT code that needed more memory, 2 runs (7 to 10 atoms): 33 to 47 s each on 8 vCPUs (AMD EPYC).", "ωB97M-V single point of a molecule in the DFT code, with a search for lower electronic states, 2 runs (7 to 10 atoms): 16 to 17 s each on one H200.", "single points of a molecule or a capped cluster in HSE06-D3(BJ), ωB97M-V, r²SCAN+rVV10, in a triple-zeta basis, in the DFT code, 7 runs (7 to 21 atoms): 6 to 16 s each on 8 vCPUs (AMD EPYC, Intel Xeon).", "CCSD(T) of a molecule or a capped cluster in a triple-zeta basis, with MP2 in a quadruple-zeta one, in the DFT code, 4 runs (7 to 14 atoms): 11 to 45 s each on 8 vCPUs (AMD EPYC, Intel Xeon).", "CCSD(T) of a molecule or a capped cluster in a triple-zeta basis, with MP2 in a quadruple-zeta one, in the DFT code, 3 runs (21 atoms): 114 to 199 s each on 16 vCPUs (AMD EPYC)."]}